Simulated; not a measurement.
{"formula": "FeCo2", "space_group": "P4/mmm", "property": "orbital make-up of the electronic states", "method": {"name": "r²SCAN, with Löwdin's projections of the states", "program": "our DFT code", "known_error": "In our tests on 61 crystals, our DFT code and VASP agreed within 0.05 eV on a centre and 1 point on a share nine times in ten, but another choice of orbitals often changes a share by 10 to 60% of itself, and typically moves a centre by 0.1 eV, or by 0.3 for an early metal's d and 0.7 for a metal's p."}, "notes": ["Our DFT code projects the states on free atoms' orbitals, made orthogonal by Löwdin's method, and our own script averages over energy, so counts and shares are approximate.", "A shell's centre is the mean energy of the middle 80% of its filled states, over all its element's atoms, and its marks are the means around their 10% and 90% points. Its count includes its share of the bonds, so a formally empty shell has one too.", "Energies are from the Fermi level, and states are counted down to −12 eV. A shell may have gaps between its marks, so its centre is a mean and needn't be a level. Weight in a distant band can pull a mark far out, and the centre too.", "Densities of states are of both spins, and are converged to about 5%, except beside narrow peaks and in dips. Those at the Fermi level are averaged over about 0.1 eV, so beside a steep edge they take in its tail.", "The rest of the states lies in shells that aren't named, such as most elements' outer s, or in no orbital, as between the atoms. Most metals' empty p shells aren't projected on, so their neighbours' counts and shares take in part of that weight.", "The remaining notes are on the crystal's structure and ground state.", "r²SCAN puts the magnetic metals Cr, Fe and Co too low in energy beside many of their compounds, so one that has been made can seem unstable, most of all where that element is among its competing phases.", "r²SCAN can give a metal moments that are too large, or that the real one lacks, and can choose the wrong order."], "structure": {"cell": {"a": 2.822, "c": 8.485}, "sites": [["Fe", "2g", 0, 0, 0.332], ["Co", "1a", 0, 0, 0], ["Co", "1d", 0.5, 0.5, 0.5], ["Co", "2h", 0.5, 0.5, 0.1662]], "relaxed_in": "r²SCAN", "starting_structure": "a calculated one from the Alexandria database"}, "values": {"filled_shells": {"Fe 3d": {"electrons_per_atom": 6.7, "centre_eV": -3.36, "lower_mark_eV": -5.4, "upper_mark_eV": -1.6}, "Co 3d": {"electrons_per_atom": 7.7, "centre_eV": -3.05, "lower_mark_eV": -5.1, "upper_mark_eV": -1.4}}, "states_at_the_fermi_level_per_eV_per_atom": 0.72, "mean_states_per_eV_per_atom_in_ranges_from_the_fermi_level": {"−1.5 to 0 eV": 0.5, "−0.3 to 0 eV": 0.74, "0 to 0.3 eV": 0.66, "0 to 1.5 eV": 1.11}, "shares_at_the_fermi_level_percent": {"Co 3d": 69, "Fe 3d": 17, "the rest": 14}, "states_at_the_fermi_level_per_eV_per_atom_of_its_element": {"Fe 3d": 0.37, "Co 3d": 0.74}}, "ground_state": {"method": "r²SCAN", "program": "our DFT code", "energy_above_hull_meV_per_atom": 11, "magnetic_order": "ferromagnetic"}, "notes_on_the_results": {"notes": ["Within 1.5 eV of the Fermi level the density of states, per eV and atom and averaged over about 0.1 eV, is highest (2.00) at +1.40 eV. Within 1.5 eV of the Fermi level it is lowest (0.16) at −0.65 eV."]}, "run_times": {"this_property": ["Our DFT code, r²SCAN single point with density of states (6 atoms, 845 k-points, 4,232-point k-mesh for the density of states, spin-polarised): 26 s on 16 vCPUs (AMD EPYC)."]}}